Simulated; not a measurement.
{"step": "CCHCH2CC* → CCH2CHC* + C*", "face": "Ir(111)", "about": "Part of a network of reactions for the thermal atomic layer deposition of Ir on itself. The slab was cut from the crystal at rev-vdW-DF2's lattice (a = 3.859 Å), and is 11.1 Å thick, with its lowest 67% of atoms held. In rev-vdW-DF2's tests of this slab with Cl, CO and an adatom, a finer k-mesh than the energies' moved an energy of adsorption by up to 0.02 eV (1.0%), a wider cell (where the site was the same) by 0.05 eV (2.3%), and more held layers by 0.06 eV (2.9%), where the percentages are of those energies' mean size.", "method": "Plane-wave PAW DFT in our DFT code. rev-vdW-DF2 made the structures and vibrations, from starts that learned potentials proposed, and r²SCAN+rVV10, optB88-vdW and RPBE are single points on those structures. optB88-vdW is close kin to rev-vdW-DF2, so their agreement shows little, and RPBE has no dispersion, so it binds large fragments too weakly. A star marks what is adsorbed. Each fragment is alone in its cell on a clean face, where a film that grows is crowded and rough. Energies are electronic, with no zero-point energy unless they say so. The slab is Ir96, with its lowest 64 atoms held, in a cell of 1.03 nm² by 27.5 Å, with a dipole correction. Its k-mesh is 2×2 shifted for structures and 3×3 shifted for energies, which are extrapolated from a Gaussian smearing of 0.2 eV. Each energy had a search for lower electronic states. rev-vdW-DF2's also tested for a magnet, and the other methods have spin only where it found one. Wavenumbers are with the slab held still, so by the reduced mass the stretch of a bond to one of its atoms is too low, by up to about half where that atom is much the lighter. Reactants and products are each at their lowest found, and apart, from runs that aren't among those timed here. Atoms count as bonded within 1.22 times the sum of their covalent radii plus 0.1 Å, and hollows of different stacking aren't told apart.", "search": "The learned potential PET-MAD began 18 scans and 40 guesses with the bonds half made, and refined the lowest, which it also tried at 24 other places. Another learned potential climbed from 32 copies of the lowest tops. DFT tried 3 of the lowest paths, and a lower one may exist. Moves between sites and conformers are taken to be faster than the step. One calculator jumped between all these structures, which is the likely cause of any warning on its trajectory's energy.", "known_errors": ["Against 15 barriers of small molecules on Ru, Rh, Ir and NiAl, derived from measurements (three are those of functionals that match molecular beams, one of them RPBE), the mean absolute error was 0.41 eV (46% of the mean size) in rev-vdW-DF2, 0.50 (55%) in r²SCAN+rVV10, 0.35 (39%) in optB88-vdW and 0.16 (18%) in RPBE. On average rev-vdW-DF2 put the 7 from the gas 0.56 eV (77%) too low, the 5 splittings on the surface 0.29 eV (31%) too low and the 3 recombinations 0.28 eV (22%) too high. In rev-vdW-DF2, 29 differences between them of over 0.2 eV (0.87 on average) were 58% off, and 86% had the right sign. So rev-vdW-DF2 missed our pass mark (0.2 eV and 25%, with differences under 50% off and 85% right in sign). RPBE met it. Trends between faces are barely tested. No measured case had a halogen, a precursor or a large ligand, or was on Mo or a silicide.", "A random 162 steps were searched again on PET-MAD alone, about three times as hard and from another seed. In rev-vdW-DF2 its top was over 0.1 eV lower (about 14% of a typical barrier) in 24, and that much higher in 11. Only 10 of the lower ones were converged saddles that lead to the products, and those were at most 0.5 eV lower.", "As a test of the program alone, VASP made r²SCAN+rVV10 single points on the same structures for 1099 steps of smaller fragments without spin. Its barriers differed from our DFT code's by a mean 0.004 eV (0.6% of their mean size), and by at most 0.03."], "outcome": "The top is a saddle that was converged on DFT's forces, with a negative curvature along its mode. DFT relaxations from its two sides gave the structures before and after it. Those could stop at 0.05 eV/Å, so either may be a shelf and no true minimum.", "top_above_the_reactants_eV": {"rev-vdW-DF2": 1.22, "r²SCAN+rVV10": 1.31, "optB88-vdW": 1.25, "RPBE": 1.24, "range": "0.09 eV, 7% of their mean size (0.09 eV without RPBE)"}, "reaction_energy_eV": {"rev-vdW-DF2": -0.3, "r²SCAN+rVV10": -0.37, "optB88-vdW": -0.25, "RPBE": -0.26, "range": "0.12 eV, 41% of their mean size (0.12 eV without RPBE)", "signs": "agree"}, "rates": {"about": "By transition-state theory, at kT/h over the highest in free energy of the top and the two sides, with no tunnelling, diffusion or count of equivalent paths. Where two fragments meet, a constant is per site, and is to be multiplied by both coverages. The adsorbate's atoms vibrate harmonically on a rigid slab, with imaginary modes and those under 50 cm⁻¹ raised to that, which understates the entropy of what is loosely bound.", "°C": [200, 300, 400], "forward": {"rev-vdW-DF2_zero_point_change_to_the_top_eV": -0.06, "rev-vdW-DF2_prefactor_over_the_top_at_300_°C_per_s": "4.2e+12", "log10_rate_constant_per_s": {"rev-vdW-DF2": [0.2, 2.4, 3.9], "r²SCAN+rVV10": [-0.7, 1.7, 3.3], "optB88-vdW": [-0.1, 2.2, 3.8], "RPBE": [0.0, 2.2, 3.8], "range": [0.9, 0.7, 0.6], "range_without_RPBE": [0.9, 0.7, 0.6]}}, "backward": {"rev-vdW-DF2_zero_point_change_to_the_top_eV": -0.04, "rev-vdW-DF2_prefactor_over_the_top_at_300_°C_per_s": "9.4e+12", "log10_rate_constant_per_s": {"rev-vdW-DF2": [-2.9, -0.1, 1.9], "r²SCAN+rVV10": [-4.5, -1.4, 0.7], "optB88-vdW": [-2.6, 0.1, 2.1], "RPBE": [-2.6, 0.1, 2.1], "range": [1.9, 1.5, 1.4], "range_without_RPBE": [1.9, 1.5, 1.4]}}}, "in_rev-vdW-DF2": {"apart": {"CCHCH2CC*": "C to 3 Ir (×2); C to 2 Ir; C to 1 Ir", "C*": "C to 3 Ir", "CCH2CHC*": "C to 3 Ir (×2); C to 1 Ir"}, "along_the_path": {"before": {"eV_against_the_top_on_the_structures_mesh": -0.68, "parting_C1–C2_Å": 1.45, "bonded": "C to 3 Ir (×2); C to 2 Ir; C to 1 Ir"}, "top": {"eV_against_the_top_on_the_structures_mesh": 0.0, "parting_C1–C2_Å": 1.97, "bonded": "C to 3 Ir (×2); C to 2 Ir; C to 1 Ir"}, "after": {"eV_against_the_top_on_the_structures_mesh": -1.14, "parting_C1–C2_Å": 2.86, "bonded": "C to 3 Ir (×3); C to 1 Ir"}}, "at_the_top": {"bonds_to_the_slab_Å": {"C1–Ir(s)": [1.95, 2.03, 2.04], "C2–Ir(s)": [2.0, 2.0], "C6–Ir(s)": [2.2], "C8–Ir(s)": [2.0, 2.06, 2.09]}, "own_bonds_Å": {"C2–C3": 1.51, "C3–H4": 1.1, "C3–H5": 1.1, "C3–C6": 1.55, "C6–H7": 1.09, "C6–C8": 1.44}, "bader_charge_e": -0.87, "bader_charges_e": {"C1": -0.45, "C2": -0.23, "C3": 0.07, "H4": 0.04, "H5": 0.05, "C6": -0.06, "H7": 0.07, "C8": -0.37}, "work_function_eV": {"clean": 5.75, "with_it": 5.1}, "d_band_centre_of_the_bonded_atoms_when_clean_eV": -2.13, "largest_move_of_a_slab_atom_Å": 0.21, "wavenumbers_cm-1": "509i 194 248 329 407 411 472 508 522 533 577 596 822 867 929 1040 1126 1181 1201 1299 1397 2942 2986 3038", "structure_Å": "C1 0.00 0.00 1.22; C2 -0.90 -1.73 1.53; C3 -1.83 -1.92 2.70; H4 -1.36 -2.53 3.48; H5 -2.10 -0.94 3.13; C6 -3.07 -2.67 2.16; H7 -3.32 -3.58 2.71; C8 -4.09 -2.12 1.33; Ir(s) -1.50 -0.59 -0.01; Ir(s) 1.41 -0.67 0.05; Ir(s) -0.07 1.73 0.14; Ir(s) -0.05 -2.97 0.21; Ir(s) -2.78 -3.06 0.02; Ir(s) -5.53 -2.99 0.14; Ir(s) -4.18 -0.55 0.09"}}, "run_times": ["a search for a fragment's poses with the learned potential PET-MAD (104 atoms): 674 s on 16 vCPUs (AMD EPYC).", "a search for a step's saddles with the learned potential PET-MAD (104 atoms): 609 s on 16 vCPUs (AMD EPYC).", "rev-vdW-DF2 search for a saddle and its ends in our DFT code, with the learned potential PET-MAD choosing the steps (104 atoms): 1,173 s on 16 vCPUs (AMD EPYC).", "rev-vdW-DF2 relaxation of a slab in our DFT code (96 atoms): 58 s on 16 vCPUs (AMD EPYC).", "rev-vdW-DF2 single point on a slab in our DFT code, with a search for lower electronic states, 3 runs (96 to 104 atoms): 30 to 746 s each on 16 vCPUs (AMD EPYC).", "r²SCAN+rVV10 single point on a slab in our DFT code, with a search for lower electronic states, 2 runs (96 to 104 atoms): 197 to 206 s each on 16 vCPUs (AMD EPYC).", "optB88-vdW single point on a slab in our DFT code, with a search for lower electronic states, 2 runs (96 to 104 atoms): 52 to 108 s each on 16 vCPUs (AMD EPYC).", "RPBE single point on a slab in our DFT code, with a search for lower electronic states, 2 runs (96 to 104 atoms): 39 to 76 s each on 16 vCPUs (AMD EPYC).", "searches for saddles and their ends with a learned potential, and not DFT (104 atoms): 19 s on one shared H100.", "rev-vdW-DF2 force constants of an adsorbate by finite differences in our DFT code, 2 runs (104 atoms): 715 to 934 s each on 16 vCPUs (AMD EPYC)."]}